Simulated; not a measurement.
{"formula": "Sr5Ca2Sn3N2", "space_group": "Cmmm", "property": "Mössbauer parameters", "of": {"nucleus": "119Sn"}, "method": {"name": "r²SCAN", "program": "dft", "known_error": "In our tests its isomer shifts missed 27 measured ones by 0.12 mm/s on average, and its splittings were typically a quarter off, and too large for tin(II)."}, "notes": ["The parameters are for atoms at rest. Velocities are for the γ ray of 23.87 keV. The splitting has the sign of eQVzz, for the excited level's tabulated quadrupole moment Q of −132 mb (Stone, IAEA, INDC(NDS)-0833, 2021). A site's number counts its element's sites in the structure's order.", "The isomer shift is against CaSnO₃ or SnO₂, from the density at the nucleus by a straight line that is fitted to the measured shifts of 27 sites. How well it ranks similar crystals hasn't been tested.", "Spin–orbit coupling is left out, which can move the gradients at and beside Sn. In our tests it moved some heavy elements' by next to nothing, and Bi's in Bi₂Se₃ by over half.", "Where the asymmetry is near 1, the signs and Vzz's axis say little."], "values": {"sites": {"Sn1": {"isomer_shift_mm_per_s": 1.73, "quadrupole_splitting_mm_per_s": -0.19, "Vzz_1e21_V_per_m2": 2.11, "asymmetry": 0.63, "Vzz_axis": "along b"}, "Sn2": {"isomer_shift_mm_per_s": 2.08, "quadrupole_splitting_mm_per_s": 1.97, "Vzz_1e21_V_per_m2": -21.4, "asymmetry": 0.85, "Vzz_axis": "along c"}}, "mean_isomer_shift_mm_per_s": 1.97}, "structure": {"cell": {"a": 5.161, "b": 24.661, "c": 5.222}, "sites": [["Sr", "2a", 0, 0, 0], ["Sr", "4i", 0, 0.3985, 0], ["Sr", "4j", 0, 0.1014, 0.5], ["Ca", "4i", 0, 0.201, 0], ["Sn", "2c", 0.5, 0, 0.5], ["Sn", "4j", 0, 0.2877, 0.5], ["N", "4i", 0, 0.1102, 0]], "relaxed_in": "r²SCAN", "starting_structure": "a calculated one from the Open Quantum Materials Database"}, "ground_state": {"method": "r²SCAN", "program": "dft", "energy_above_hull_meV_per_atom": 14, "magnetic_order": "none"}, "notes_on_the_results": {"notes": ["By Löwdin's projections, Sn1's valence shell holds 1.28 s and 3.28 p electrons, of which the p orbital along the axis of Vzz holds 1.09 electrons, and the two across it 1.10 each on average; Sn2's valence shell holds 1.45 s and 3.02 p electrons, of which the p orbital along the axis of Vzz holds 1.24 electrons, and the two across it 0.89 each on average. These counts move charge from anions to cations, so they compare only between sites with like neighbours, and to about 0.03 electron. In our tests such counts followed large changes of a gradient, but not always those of about 10%. In a few test crystals an s electron was worth about +3.6 mm/s of shift, and a p electron −0.4.", "The remaining notes are on the crystal's structure and ground state.", "Another structure of this formula, one from OQMD in space group Cmmm too but with its atoms arranged differently, lies 9 meV per atom below the crystal."]}, "run_times": {"this_property": ["r²SCAN single point with electric field gradients, 2 runs (12 atoms): 13 s (320 k-points) and 19 s (540 k-points) on 16 vCPUs (Intel Xeon).", "r²SCAN single point (12 atoms, 320 k-points): 19 s on 16 vCPUs (Intel Xeon).", "Together these used 14 vCPU-minutes."]}}